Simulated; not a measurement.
{"formula": "ScMn2Al4", "space_group": "I4/mmm", "property": "relaxed structure and formation energy", "method": {"name": "r²SCAN", "program": "dft", "known_error": "On magnetic metals in our tests, it missed measured formation enthalpies by 0.08 eV per atom and volumes by 2% on average. Its competing phases and elements may have used any of our builds. Put on one zero, their energies agreed within 0.13 meV per atom in nine of ten, but about one magnetic run in fifty ended in another state."}, "notes": ["A learned potential took the relaxation's first steps, and DFT finished it. No distortion of lower symmetry was looked for, except any that an order of spins or orbitals brings, so the crystal may be unstable against one.", "The hull is built from a list of measured and predicted phases of these elements, in the same method. Most of those were relaxed by a learned potential and then loosely by DFT, which in a few left the potential's cell as it was.", "In our tests the cohesive energies of 22 transition metals missed by 0.4 eV per atom on average, and a compound carries its elements' errors in proportion.", "The states at the Fermi level are averaged over about 0.1 eV.", "The formation energy is relative to hcp Sc (ferromagnetic in r²SCAN, unlike the real metal; the moments lower that metal by about 40 meV per Sc atom), antiferromagnetic δ-Mn (lower in r²SCAN than its usual form) and fcc Al.", "Our list of phases has no other structure of this formula, so none was compared.", "r²SCAN can give a metal moments that are too large, or that the real one lacks, and can choose the wrong order."], "caution": "Some of these results are doubtful; see the notes after them.", "values": {"formation_energy_eV_per_atom": -0.355, "energy_above_hull_meV_per_atom": 57, "cohesive_energy_eV_per_atom": 3.91, "band_gap_eV": 0.0, "states_at_fermi_level_per_eV_per_atom": 0.51, "unenhanced_sommerfeld_coefficient_mJ_per_K2_per_mol_of_atoms": 1.21, "density_g_per_cm3": 3.98, "volume_Å3_per_atom": 15.66, "magnetic_order": "antiferromagnetic", "kind_of_order_is_decided_in_this_method": true, "net_moment_μB_per_formula_unit": 0.0, "dimensions_of_bonding": 3, "is_polar": false, "nearest_neighbours_Å": {"Mn–Mn": 2.57, "Al–Al": 2.59, "Sc–Al": 2.79}, "neighbours": {"Sc": "12 Al (4 at 2.79 and 8 at 3.15 Å)", "Mn": "2 Mn at 2.57 Å and 8 Al at 2.69 Å", "Al": "4 Al (2 at 2.59 and 2 at 2.74 Å), 4 Mn at 2.69 Å and 3 Sc (1 at 2.79 and 2 at 3.15 Å)"}, "shortest_distances_of_other_pairs_Å": {"Sc–Mn": 3.51}, "lowest_mixture_of_other_formulas": [{"formula": "MnAl", "space_group": "P4/mmm", "share_of_atoms": 0.571, "formation_energy_eV_per_atom": -0.324, "structure_is_from": "the Materials Project"}, {"formula": "ScAl2", "space_group": "Fd-3m", "share_of_atoms": 0.429, "formation_energy_eV_per_atom": -0.53, "structure_is_from": "the Materials Project"}], "energy_above_that_mixture_meV_per_atom": 57}, "structure": {"cell": {"a": 6.534, "c": 5.134}, "sites": [["Sc", "2a", 0, 0, 0], ["Mn", "4d", 0, 0.5, 0.25], ["Al", "8h", 0.3022, 0.3022, 0]], "relaxed_in": "r²SCAN", "before_relaxation": {"source": "a calculated one from the Alexandria database", "space_group": "Immm", "cell": {"a": 5.011, "b": 6.241, "c": 6.578}, "sites": [["Sc", "2a", 0, 0, 0], ["Mn", "4f", 0.2244, 0.5, 0], ["Al", "8l", 0, 0.2938, 0.3081]]}}, "notes_on_the_results": {"notes": ["The crystal's relaxation began in space group Immm with 7 atoms in the primitive cell, and ended within 0.03 Å of the higher symmetry of space group I4/mmm.", "In its magnetic order, a distortion strains the crystal by up to 0.4% and shifts atoms by up to 0.01 Å, which is averaged out in the structure that is given."]}, "run_times": {"relaxation_and_ground_state": ["The learned potential PET-OMat, first guess at the structure, which DFT may not use (7 atoms): 8 s on 4 vCPUs (AMD EPYC).", "r²SCAN single point, 2 runs (7 atoms, spin-polarised): 12 s (7×7×7 k-mesh, light settings) and 18 s (96 k-points) on 4 vCPUs (AMD EPYC).", "r²SCAN relaxation, 7 runs (spin-polarised): from 9 s (7 atoms, 320 k-points, 5 steps) to 28 s (14 atoms, 160 k-points, 4 steps) on 16 vCPUs (AMD EPYC), summing to 1.9 min.", "r²SCAN single point, 11 runs: from 5 s (7 atoms, 7×7×7 k-mesh, light settings) to 20 s (14 atoms, 160 k-points, spin-polarised, light settings) on 4 vCPUs (AMD EPYC), summing to 2.1 min.", "r²SCAN single point, 9 runs (spin-polarised): from 7 s (14 atoms, 180 k-points, light settings) to 38 s (28 atoms, 96 k-points, light settings) on 16 vCPUs (AMD EPYC), summing to 2.8 min.", "r²SCAN single point with band energies (14 atoms, 384 k-points, bands at 208 k-points, spin-polarised): 29 s on 16 vCPUs (AMD EPYC).", "Together these used 94 vCPU-minutes."]}}